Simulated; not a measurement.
{"formula": "C17H15NO4", "space_group": "P-1", "property": "Bader charges", "method": {"name": "r²SCAN+rVV10, with Bader's analysis of the density", "program": "our DFT code", "known_error": "In our tests on over 100 crystals, our DFT code's and VASP's mean charges of an element differed by 0.01 e in the median, and by about 0.3 e at most, in perchlorates, where our DFT code's match a calculation with all the electrons."}, "notes": ["Sites are numbered by element in the order of the structure's list, and are given only where an element's atoms differ by 0.05 e or more.", "A Bader charge is not an oxidation state: in a salt it's usually smaller, and in an alloy it also counts how the atoms share the space.", "Our own script averages the atoms' charges, and gives any maximum of the density on a bond between two like atoms of a non-metal or metalloid to those atoms.", "The remaining notes are on the crystal's structure and ground state.", "In a crystal of molecules, the gap in r²SCAN+rVV10 was typically 35 to 45% narrower than by G₀W₀ in our tests."], "structure": {"cell": {"a": 7.048, "b": 8.103, "c": 11.923, "alpha": 97.43, "beta": 94.89, "gamma": 92.89}, "sites": [["C", "2i", 0.0197, 0.2976, 0.4735], ["C", "2i", 0.0077, 0.734, 0.412], ["C", "2i", 0.098, 0.3658, 0.6769], ["C", "2i", 0.1367, 0.8677, 0.3923], ["C", "2i", 0.1778, 0.2135, 0.9922], ["C", "2i", 0.1782, 0.4524, 0.8795], ["C", "2i", 0.2013, 0.1569, 0.0959], ["C", "2i", 0.2114, 0.3846, 0.9832], ["C", "2i", 0.2206, 0.6186, 0.8733], ["C", "2i", 0.2585, 0.2682, 0.1951], ["C", "2i", 0.2809, 0.4962, 0.0826], ["C", "2i", 0.2834, 0.8555, 0.5787], ["C", "2i", 0.2988, 0.7243, 0.9706], ["C", "2i", 0.3004, 0.4335, 0.188], ["C", "2i", 0.3259, 0.6657, 0.0735], ["C", "2i", 0.3621, 0.9793, 0.6791], ["C", "2i", 0.4181, 0.7218, 0.5456], ["H", "2i", 0.0061, 0.2457, 0.7977], ["H", "2i", 0.1337, 0.125, 0.917], ["H", "2i", 0.1739, 0.026, 0.1027], ["H", "2i", 0.1909, 0.4669, 0.6573], ["H", "2i", 0.1851, 0.6697, 0.7951], ["H", "2i", 0.2668, 0.2221, 0.2764], ["H", "2i", 0.258, 0.0708, 0.6989], ["H", "2i", 0.3332, 0.8545, 0.9643], ["H", "2i", 0.3543, 0.6321, 0.4748], ["H", "2i", 0.3458, 0.5199, 0.2643], ["H", "2i", 0.3804, 0.7491, 0.1493], ["H", "2i", 0.3932, 0.9136, 0.7522], ["H", "2i", 0.4521, 0.6545, 0.6175], ["H", "2i", 0.4947, 0.0403, 0.6604], ["H", "2i", 0.4494, 0.2205, 0.4761], ["O", "2i", 0.1082, 0.783, 0.61], ["O", "2i", 0.1486, 0.3851, 0.4469], ["O", "2i", 0.152, 0.9168, 0.3002], ["O", "2i", 0.2444, 0.949, 0.4849], ["N", "2i", 0.0931, 0.345, 0.7848]], "relaxed_in": "r²SCAN+rVV10", "starting_structure": "a measured one from the Crystallography Open Database"}, "values": {"mean_charges_e": {"C": 0.28, "H": 0.09, "O": -1.19, "N": -1.36}, "charges_of_unlike_sites_e": {"C1": 1.6, "C2": 0.04, "C3": 0.58, "C4": 1.54, "C5": -0.05, "C6": 0.37, "C7": -0.03, "C8": 0.01, "C9": 0.0, "C10": -0.02, "C11": 0.0, "C12": 0.91, "C13": -0.02, "C14": -0.04, "C15": -0.04, "C16": -0.01, "C17": -0.03, "H1": 0.5, "H2": 0.03, "H3": 0.06, "H4": 0.13, "H5": 0.08, "H6": 0.1, "H7": 0.03, "H8": 0.05, "H9": 0.06, "H10": 0.04, "H11": 0.05, "H12": 0.03, "H13": 0.03, "H14": 0.07, "H15": 0.07, "O1": -1.14, "O2": -1.24, "O3": -1.23, "O4": -1.14}, "mean_basin_volumes_Å3": {"C": 9.4, "H": 6.3, "O": 15.2, "N": 12.9}}, "ground_state": {"method": "r²SCAN+rVV10", "program": "our DFT code", "energy_above_hull_meV_per_atom": 180, "magnetic_order": "none"}, "notes_on_the_results": {"notes": ["The basins leave out 2% of the cell, where the density is under 0.001 electrons per bohr³.", "The remaining notes are on the crystal's structure and ground state.", "Its volume ends 6% smaller than in the measured structure from which it began. The calculation leaves out thermal and zero-point expansion."]}, "run_times": {"this_property": ["Our DFT code, r²SCAN+rVV10 single point with Bader charges (74 atoms, 60 k-points): 68 s on 16 vCPUs (Intel Xeon)."]}}